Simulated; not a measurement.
{"property": "charge levels of a point defect", "host": "zinc-blende GaAs", "formula": "GaAs", "space_group": "F-43m", "defect": "Se on a site of As", "symbol": "Se_As", "method": "The defects' values and the gaps are calculated by DFT, and not measured. The main ones are the hybrid HSE06's, with r²SCAN's beside them where those were obtained. The program is the DFT code, a plane-wave PAW code, at 420 eV, with one mean-value k-point in each supercell. In every functional the cell is held at r²SCAN's lattice, and the host's sites and the distances between them are r²SCAN's. At each charge r²SCAN relaxed many starts in the small cell (sites, bonds made or broken, spins and random moves), and the best of those in the main cell. HSE06 then relaxed the best few at the charges that might be stable, with further starts where a carrier might settle on one atom. In the main cell the lowest states' energies add r²SCAN's change from that k-point to a 2×2×2 mesh. Charged cells have Kumagai and Oba's correction (Phys. Rev. B 89, 195205), by our own code, with the static permittivity. Band edges are the perfect crystal's in the same functional, a hybrid's from a coarse mesh plus r²SCAN's change to a fine one, and they aren't shifted to the measured gap. As a check of the size, r²SCAN's lowest structures were relaxed again in the large cell. There is no spin–orbit coupling, dispersion term or vibrational energy. Each run's spin is collinear and fixed. Open shells with no net spin were tried only on dangling bonds in a covalent crystal, or where some moments had turned over by themselves. Holes on separate anions were mostly tried only with parallel spins, so their net spin is undecided.", "known_error": "Against 60 measured levels of pairs, most of them in Si and none a deep one in an oxide, this method's HSE06 missed by 0.09 eV on average and by at most 0.42, so close levels or spins may be in the wrong order, and 14 of the 60 came out metastable or at or beyond a band's edge. Against 18 measured binding energies HSE06 missed by 0.21 eV on average and by at most 0.74, nearly always binding too strongly. Other functionals' values weren't checked against measurements. Levels in wide-gap oxides and nitrides are probably less sure, since they move with the share of exact exchange. The large cell moved about 95% of r²SCAN's levels and bindings by 0.09 eV or less, though it tends to move a layered host's further. Searching 61 defects again, with three times the random moves, found a lower state in HSE06 for 5 of them, by 0.2 to 0.5 eV, and at 7 of 183 stable charges.", "definitions": "Each charge has the lowest sites, shape and spin that were found for it, so a level may join states on unlike sites. Levels are thermodynamic. Stable charges, structures and unlabelled values are HSE06's. A level at or just beyond an edge is of a localised state, and may lie inside the real gap, above all where HSE06's is too narrow. Another functional's values are for the same charges, from its own valence band, and may lie outside its own gap. They're left out where no such state was obtained in it, or its lowest isn't counted. A state isn't counted if a carrier has over 30% of its weight spread on the far half of the atoms, so shallow, hydrogen-like levels are missing, and such a donor or acceptor shows as charged across the gap. Nor is one in which the host breaks down at an extreme charge, by joining its anions with more holes than the parts bring or by further atoms leaving their sites, though most that have a milder charge's shape do count, as do most pairs with v_O at +2. Such states weren't searched in full. A state's energy is its cell's less the perfect cell's, with its electrons exchanged at the valence band's top and no reservoir for its atoms. Its nearest atoms are in Å from its middle. An atom's moment is the spin in its share of the cell, which can be a neighbour's dangling bond's. A small v is a vacancy.", "notes_with_values_in_HSE06_unless_they_name_another_method": [], "band_gap_eV": {"HSE06": 1.35, "r2SCAN": 0.96}, "stable_charges_in_HSE06": [1], "charge_transition_levels": [], "states": [{"method": "HSE06, with r²SCAN's change to the finer mesh in its energy", "charge": 1, "stable_for_fermi_levels_eV": [0.0, 1.35], "net_spin_μB": 0, "structure": "One Se lies on a 4-fold site of As, with 4 Ga at 2.56 Å.", "energy_eV": {"HSE06": -614.092}, "of_which_Kumagai_Oba_correction_eV": 0.09, "nearest_atoms": ["Se 0.00 0.00 0.00", "Ga 1.48 -1.48 1.47", "Ga -1.48 -1.47 -1.48", "Ga -1.49 1.48 1.47", "Ga 1.47 1.48 -1.49"]}], "search": {"charges_tried": [-1, 0, 1, 2, 3], "r2SCAN_relaxations_in_the_small_cell": 217, "r2SCAN_relaxations_in_the_main_cell": 11, "HSE06_relaxations": 1}, "host_crystal": {"lattice": "relaxed in r²SCAN", "primitive_cell_Å": ["2.8335 -2.8335 0.0000", "-2.8335 0.0000 -2.8333", "2.8335 2.8335 0.0000"], "atoms_Å": ["Ga 0.0000 0.0000 0.0000", "As 1.4167 -1.4167 -1.4167"], "static_permittivity_in_r2SCAN_xx_yy_zz": [13.6, 13.6, 13.6], "supercells": {"small": {"atoms": 64, "nearest_image_Å": 11.3}, "main": {"atoms": 216, "nearest_image_Å": 17.0, "matrix": [[3, 6, 3], [3, 0, 3], [3, 0, -3]], "k_point": [0.23, -0.23, -0.25]}, "large": {"atoms": 440, "nearest_image_Å": 23.7}}}, "run_times": ["search of many r²SCAN relaxations, four at a time, in the small cell, 5 runs (64 atoms): 379 to 2,367 s each on 16 vCPUs (AMD EPYC).", "r²SCAN relaxation, in the main cell: 72 s on 32 vCPUs (AMD EPYC).", "r²SCAN relaxation, in the main cell, 11 runs: 6 to 18 s each on one H100.", "HSE06 band edges, in the primitive cell (2 atoms): 15 s on 32 vCPUs (AMD EPYC).", "r²SCAN band edges, in the primitive cell, 2 runs (2 atoms): 6 to 25 s each on 32 vCPUs (AMD EPYC).", "HSE06 relaxation, in the main cell, 2 runs: 16 to 19 s each on one H100.", "r²SCAN single point, in the main cell on 2×2×2 k-points: 273 s on 32 vCPUs (AMD EPYC).", "r²SCAN single point, in the main cell on 2×2×2 k-points, 4 runs: 11 to 12 s each on one H100.", "r²SCAN single point, in the main cell: 6 s on one H100.", "r²SCAN relaxation, in the large cell, 2 runs: 14 to 18 s each on one H100."]}